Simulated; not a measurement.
{"formula": "Sr5In2", "space_group": "Ibam", "property": "relaxed structure and formation energy", "method": {"name": "r²SCAN", "program": "dft", "known_error": "On alloys and other crystals with few anions or none in our tests, it missed measured formation enthalpies by 0.05 eV per atom and volumes by 1.5% on average. Its competing phases and elements may have used any of our builds. Put on one zero, their energies agreed within 0.13 meV per atom in nine of ten, but about one magnetic run in fifty ended in another state."}, "notes": ["A learned potential took the relaxation's first steps, and DFT finished it. No distortion of lower symmetry was looked for, except any that an order of spins or orbitals brings, so the crystal may be unstable against one.", "The hull is built from a list of measured and predicted phases of these elements, in the same method. Most of those were relaxed by a learned potential and then loosely by DFT, which in a few left the potential's cell as it was.", "A label such as Sr1 counts that element's sites, in the structure's order.", "The formation energy is relative to fcc Sr (ferromagnetic in r²SCAN, unlike the real metal; the moments lower that metal by about 8 meV per Sr atom) and tetragonal In.", "Our list of phases has no other structure of this formula, so none was compared."], "caution": "Some of these results are doubtful; see the notes after them.", "structure": {"cell": {"a": 8.429, "b": 17.227, "c": 7.789}, "sites": [["Sr", "4a", 0, 0, 0.25], ["Sr", "8g", 0, 0.2323, 0.25], ["Sr", "8j", 0.1463, 0.4178, 0], ["In", "8j", 0.2481, 0.6224, 0]], "relaxed_in": "r²SCAN", "before_relaxation": {"source": "a calculated one from the Alexandria database", "space_group": "Ibam", "cell": {"a": 8.494, "b": 17.276, "c": 7.751}, "sites": [["Sr", "4a", 0, 0, 0.25], ["Sr", "8g", 0, 0.2316, 0.25], ["Sr", "8j", 0.1472, 0.4172, 0], ["In", "8j", 0.2461, 0.6224, 0]]}}, "values": {"formation_energy_eV_per_atom": -0.376, "energy_above_hull_meV_per_atom": 15, "cohesive_energy_eV_per_atom": 2.34, "band_gap_eV": 0.0, "states_at_fermi_level_per_eV_per_atom": 0.2, "unenhanced_sommerfeld_coefficient_mJ_per_K2_per_mol_of_atoms": 0.48, "density_g_per_cm3": 3.92, "volume_Å3_per_atom": 40.4, "magnetic_order": "none", "dimensions_of_bonding": 3, "is_polar": false, "nearest_neighbours_Å": {"Sr–In": 3.4}, "neighbours": {"Sr1": "4 In at 3.57 Å and 8 Sr (4 at 3.83, 2 at 3.89 and 2 at 4.00 Å) [distorted cuboctahedron]", "Sr2": "4 In (2 at 3.45 and 2 at 3.80 Å) and 9 Sr at 3.89 to 4.40 Å", "Sr3": "4 In (1 at 3.40, 1 at 3.63 and 2 at 4.05 Å) and 7 Sr at 3.76 to 4.40 Å", "In": "10 Sr at 3.40 to 4.05 Å"}, "lowest_mixture_of_other_formulas": [{"formula": "Sr28In11", "space_group": "Imm2", "share_of_atoms": 0.969, "formation_energy_eV_per_atom": -0.388, "structure_is_from": "the Materials Project"}, {"formula": "Sr3In2", "space_group": "C2/c", "share_of_atoms": 0.031, "formation_energy_eV_per_atom": -0.484, "structure_is_by_analogy": true}], "energy_above_that_mixture_meV_per_atom": 15}, "notes_on_the_results": {"notes": ["The states at the Fermi level are averaged over about 0.1 eV. Its bands overlap so little that this average may be what gives it most of them, so they and the Sommerfeld coefficient are only rough.", "The relaxed crystal is itself among the listed phases, one built by analogy.", "No moments survive from a start with parallel spins.", "It has no gap, as the valence and conduction bands overlap, by at least 0.05 eV."]}, "run_times": {"relaxation_and_ground_state": ["The learned potential PET-MAD, first guess at the structure, which DFT may not use (14 atoms): 10 s on 4 vCPUs (AMD EPYC).", "r²SCAN single point, 2 runs (14 atoms): 13 s (72 k-points, light settings) and 45 s (16 k-points, spin-polarised) on 4 vCPUs (AMD EPYC).", "r²SCAN single point (14 atoms, 72 k-points, spin-polarised, light settings): 10 s on 16 vCPUs (AMD EPYC).", "r²SCAN relaxation, 2 runs (14 atoms): 12 s (160 k-points, 2 steps) and 14 s (75 k-points, 5 steps) on 16 vCPUs (AMD EPYC).", "r²SCAN single point with band energies, 2 runs (14 atoms, 75 k-points): 19 s (bands at 97 k-points) and 21 s (bands at 57 k-points) on 16 vCPUs (AMD EPYC).", "r²SCAN single point with band energies (14 atoms, 75 k-points, bands at 6 k-points): 18 s on 4 vCPUs (AMD EPYC).", "Together these used 26 vCPU-minutes."]}}